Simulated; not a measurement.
{"what": "The passage of one Pt atom through monolayer 1T-TiS₂ with one S vacancy in the upper face.", "series": ["Metals through monolayer 1T-TiS₂ with one S vacancy in the upper face (the metal changes)", "Pt through openings in monolayer 1T-TiS₂ (the opening changes)", "Pt through sheets with one chalcogen vacancy in the upper face (the sheet changes)"], "method": "Plane-wave PAW DFT in our DFT code, with a smooth cutoff about 570 eV, Gaussian smearing of 0.05 eV, a dipole correction and a search for lower electronic states at each minimum and top. Structures, and every value that names no other method, are from r²SCAN+rVV10 on a shifted 2×2 k-mesh, at its own lattice constant. The values of HSE06+rVV10, rev-vdW-DF2, RPBE are single points at those structures, and not their own minima or saddles. HSE06's rVV10 has our DFT code's own fitted damping. RPBE has no dispersion. Each value under energies includes the change that r²SCAN+rVV10 gave on a shifted 4×4 k-mesh. The periodic cell is neutral, with one guest, and the sheet free-standing, with no substrate, metal film or field. Energies are static, with no zero-point or thermal terms, and with collinear spin and no spin–orbit coupling.", "search": "The learned potential PET-MAD-S 1.6 proposed the structures: it dropped the atom on up to ten spots of each face (or of one, where they're alike) and put it at 16 random places in the sheet, all within 2.6 Å of the defect's middle, and relaxed 10 ways through, of which 2 had their minima relaxed in DFT. The minima and tops given here were then relaxed in r²SCAN+rVV10, with every atom free and the cell fixed, the tops by a climbing elastic band. The atom was also dropped into the widest channel in r²SCAN+rVV10 itself. The path is the lowest over all those hops, which may be joined through copies by symmetry. Hops that looked far lower than the highest weren't climbed. No path was tried on which the atom stays behind in place of one of the sheet's, so a lower route may exist.", "lab_check": "The barriers are unchecked, as we found no measured one for a metal's passage through a known opening. Against related measurements, mostly on supported sheets or bulk crystals, r²SCAN+rVV10 missed two of our marks. Taking a top under the free atom's energy plus 0.3 eV as passable, it gave 4 of 5 reported outcomes (3 of them inferred with DFT's help), but not the only one that was blocked, Au at bilayer silica. For K on graphene it gave a binding 46% (0.46 eV) stronger, and a height just over 7% lower, than those on graphite, against marks of 25% and 7%. It met our marks on 6 bond lengths in graphene's holes (1.2% off on average; 4 are EXAFS fits of N-doped carbon powders) and on adatoms' sites and magnetism (5 of 6 right, but not Co's site).", "known_errors": "The search can miss a lower path or minimum. A second one, with other random starts and twice the effort, moved 5 of 58 random cases' barriers by over 0.1 eV: one down by 0.4 eV (53%), and four up by 8 to 14%. Another learned potential led DFT to a barrier over 0.1 eV lower in 2 of 27 (by 4 to 5%), and to such a deeper minimum in 1 of 28 (by 7% of its binding). Cells about twice as large moved 10 barriers by 0.05 eV on average (1.5% of their mean, but 45% of the smallest), and their binding energies by up to 7%, though the cases that depend most on the k-mesh weren't among them. In 4 cases VASP, on the same structures, differed by up to 0.02 eV in the barrier (at most 8%) and up to 0.13 eV in the binding energy (29% of that one).", "definitions": "A minimum counts if the guest has pulled none of the sheet's atoms from its place and lies within 3.4 Å of the defect's axis, or else only where no other was found. A landing is the lowest such one that an atom dropped from that side relaxed into, which can lie within the sheet, or at which the proposed paths stopped at over 1.9 Å from the middle on that side, if the way from there has the same top. A barrier is the path's top over that landing, so it leaves out the energy to get away again afterwards. The binding energy is the free atom's and the empty sheet's, less that of the deepest minimum that counts, which needn't lie on the path. A height is over the sheet's middle plane, as that lies about the atom. The solid metal is fcc Pt.", "empty_sheet": {"cell": "Ti16S31", "unstrained_lattice_constant_A": 3.411, "faces_are_alike": false, "widest_straight_channel_radius_to_the_nuclei_A": 1.9, "cell_moment_muB": {"r²SCAN+rVV10": 1.98, "HSE06+rVV10": 2.0, "rev-vdW-DF2": 1.12, "RPBE": 1.4}, "work_function_of_the_upper_face_eV": 5.68, "about": "This is the lowest form that was found from starts near the plain cut. One whose atoms have hopped to other sites could be lower.", "largest_move_as_the_opening_relaxed_A": 0.4}, "free_atom_moment_muB": {"r²SCAN+rVV10": 2.0, "HSE06+rVV10": 2.0, "rev-vdW-DF2": 2.0, "RPBE": 2.0}, "energies": {"barrier_from_above_eV": {"r²SCAN+rVV10": 1.99, "HSE06+rVV10": 2.06, "rev-vdW-DF2": 1.82, "RPBE": 1.97}, "barrier_from_below_eV": {"r²SCAN+rVV10": 1.47, "HSE06+rVV10": 1.46, "rev-vdW-DF2": 1.37, "RPBE": 1.64}, "binding_energy_eV": {"r²SCAN+rVV10": 5.44, "HSE06+rVV10": 5.07, "rev-vdW-DF2": 5.32, "RPBE": 4.16}, "top_over_the_free_atom_eV": {"r²SCAN+rVV10": -3.45, "HSE06+rVV10": -3.01, "rev-vdW-DF2": -3.5, "RPBE": -2.2}, "deepest_minimum_over_the_solid_metal_eV": {"r²SCAN+rVV10": 0.67}, "top_over_the_solid_metal_eV": {"r²SCAN+rVV10": 2.66}, "deepest_minimum_over_an_adatom_on_the_perfect_sheet_eV": {"r²SCAN+rVV10": -0.75, "HSE06+rVV10": -0.71, "rev-vdW-DF2": -0.66, "RPBE": -0.52}, "top_over_an_adatom_on_the_perfect_sheet_eV": {"r²SCAN+rVV10": 1.24, "HSE06+rVV10": 1.35, "rev-vdW-DF2": 1.16, "RPBE": 1.45}}, "agreement": {"barrier_from_above": "The 4 functionals span 0.24 eV (12% of r²SCAN+rVV10's value), and agree on the sign.", "binding_energy": "The 4 functionals span 1.28 eV (24% of r²SCAN+rVV10's value), and agree on the sign.", "top_over_the_free_atom": "The 4 functionals span 1.30 eV (38% of r²SCAN+rVV10's value), and agree on the sign."}, "rates": {"about": "log₁₀ of the passages a second of an atom at the upper landing, by Arrhenius's law with an assumed, and not calculated, attempt frequency of 10¹³ per second. It leaves out getting away on the far side, and the atom's leaving by easier ways.", "at_100_C": {"r²SCAN+rVV10": -13.9, "HSE06+rVV10": -14.8, "rev-vdW-DF2": -11.6, "RPBE": -13.6, "spread_in_decades": 3.2}, "at_400_C": {"r²SCAN+rVV10": -1.9, "HSE06+rVV10": -2.4, "rev-vdW-DF2": -0.6, "RPBE": -1.7, "spread_in_decades": 1.8}}, "landing_from_above": {"height_A": 1.5, "nearest_neighbours_A": {"Ti": [2.5, 2.5, 2.5]}, "guest_hirshfeld_moment_muB": 0.0, "guest_bader_charge_e": -0.71, "largest_move_of_a_sheet_atom_A": 0.35, "cell_moment_muB": {"r²SCAN+rVV10": 0.0, "HSE06+rVV10": 0.0, "rev-vdW-DF2": 0.0, "RPBE": 0.0}, "work_function_of_the_upper_face_eV": 5.88}, "landing_from_below": {"height_A": -1.39, "nearest_neighbours_A": {"S": [2.26, 2.26, 2.27], "Ti": [2.6, 2.62, 2.64]}, "guest_hirshfeld_moment_muB": 0.0, "guest_bader_charge_e": -0.36, "largest_move_of_a_sheet_atom_A": 0.47, "cell_moment_muB": {"r²SCAN+rVV10": 1.03, "HSE06+rVV10": 2.0, "rev-vdW-DF2": 0.94, "RPBE": 0.99}, "about_the_moments": "On the finer k-mesh r²SCAN+rVV10 gives the cell 1.48 μB, so these moments, and the splitting of any levels, come partly from the coarser one.", "work_function_of_the_upper_face_eV": 5.64}, "top_of_the_path": {"height_A": 0.16, "nearest_neighbours_A": {"Ti": [2.41, 2.41, 2.43], "S": [2.46, 2.58, 2.58]}, "guest_hirshfeld_moment_muB": 0.24, "guest_bader_charge_e": -0.5, "largest_move_of_a_sheet_atom_A": 0.32, "cell_moment_muB": {"r²SCAN+rVV10": 0.95, "HSE06+rVV10": 0.0, "rev-vdW-DF2": 0.46, "RPBE": 0.82}, "about_the_moments": "On the finer k-mesh r²SCAN+rVV10 gives the cell 0.57 μB, so these moments, and the splitting of any levels, come partly from the coarser one.", "work_function_of_the_upper_face_eV": 5.71, "energy_of_bending_the_sheet_alone_eV": 0.87}, "path": {"about": "From above to below, in r²SCAN+rVV10, without the finer mesh. Energies count from the landing from above, and the images' include the smearing's entropy.", "steps": [{"minimum_eV": 0.0, "height_A": 1.5, "nearest_neighbours_A": {"Ti": [2.5, 2.5, 2.5]}}, {"hop": "climbed", "top_eV": 1.99, "images_height_A": [1.5, 0.99, 0.16, -0.53, -1.1, -1.39], "images_eV": [0.0, 0.88, 1.98, 1.37, 0.71, 0.51], "images_cell_moment_muB": [0.0, 0.0, 0.9, 0.0, 1.0, 1.0]}, {"minimum_eV": 0.51, "height_A": -1.39, "nearest_neighbours_A": {"S": [2.26, 2.26, 2.27], "Ti": [2.6, 2.62, 2.64]}}], "crosses_this_far_from_the_axis_A": 0.0, "higher_paths_tops_eV": [2.12]}, "structures": {"about": "Cartesian positions in Å, from r²SCAN+rVV10, of the guest and of 24 of the sheet's atoms about its way.", "cell": [[13.645, 0.0, 0.0], [-6.822, 11.817, 0.0], [0.0, 0.0, 17.0]], "empty": ["Ti -1.99 1.11 -0.25", "S -1.68 -0.97 -1.39", "S -1.72 2.87 1.35", "S -3.55 2.06 -1.51", "Ti -0.02 -2.27 -0.25", "S 1.62 -2.92 1.35", "S 0.01 -4.10 -1.51", "Ti 2.00 1.15 -0.21", "S 3.35 0.04 1.37", "S 1.65 -0.95 -1.35", "Ti 0.01 3.92 -0.02", "S 1.71 2.89 1.37", "S 0.00 1.90 -1.35", "S -1.72 4.93 -1.38", "Ti 3.41 -1.94 -0.01", "S 3.41 -3.95 -1.38", "S 5.14 -0.98 -1.38", "S 3.56 2.05 -1.51", "S 1.72 4.94 -1.39", "S -3.34 0.03 1.36", "S -5.14 -0.99 -1.39", "Ti -3.42 -1.97 0.00", "S -1.64 -2.91 1.36", "S -3.42 -3.96 -1.38"], "landing_from_above": ["Pt 0.00 0.00 1.45", "Ti -1.71 0.99 -0.08", "S -1.72 -0.99 -1.47", "S -1.68 2.92 1.39", "S -3.45 1.99 -1.41", "Ti 0.00 -1.97 -0.08", "S 1.69 -2.91 1.39", "S 0.00 -3.98 -1.41", "Ti 1.71 0.99 -0.08", "S 3.37 -0.01 1.39", "S 1.72 -0.99 -1.47", "Ti -0.01 3.94 -0.04", "S 1.68 2.92 1.39", "S 0.00 1.99 -1.47", "S -1.72 4.93 -1.40", "Ti 3.40 -1.97 -0.04", "S 3.40 -3.96 -1.40", "S 5.13 -0.97 -1.40", "S 3.45 1.99 -1.41", "S 1.73 4.93 -1.40", "S -3.37 -0.01 1.39", "S -5.13 -0.97 -1.40", "Ti -3.41 -1.97 -0.04", "S -1.69 -2.91 1.39", "S -3.40 -3.96 -1.40"], "landing_from_below": ["Pt 0.02 -0.02 -1.56", "Ti -2.01 1.12 -0.30", "S -1.96 -1.11 -1.61", "S -1.71 2.83 1.31", "S -3.59 2.08 -1.54", "Ti -0.01 -2.29 -0.29", "S 1.60 -2.88 1.31", "S 0.00 -4.13 -1.53", "Ti 2.01 1.13 -0.30", "S 3.31 0.05 1.33", "S 1.98 -1.13 -1.63", "Ti 0.00 3.94 -0.02", "S 1.70 2.84 1.30", "S -0.01 2.24 -1.62", "S -1.74 4.99 -1.34", "Ti 3.45 -1.97 0.01", "S 3.45 -4.00 -1.33", "S 5.21 -1.00 -1.34", "S 3.59 2.08 -1.54", "S 1.74 4.99 -1.35", "S -3.31 0.05 1.33", "S -5.19 -1.00 -1.34", "Ti -3.46 -1.97 0.02", "S -1.61 -2.89 1.32", "S -3.45 -4.00 -1.34"], "top_of_the_path": ["Pt 0.02 -0.01 0.12", "Ti -2.04 1.18 -0.39", "S -1.75 -1.03 -1.45", "S -1.75 2.89 1.28", "S -3.67 2.12 -1.62", "Ti 0.03 -2.42 0.03", "S 1.72 -3.02 1.48", "S 0.00 -4.12 -1.46", "Ti 2.11 1.18 0.03", "S 3.48 0.03 1.48", "S 1.75 -1.01 -1.31", "Ti -0.04 3.95 -0.07", "S 1.72 2.99 1.42", "S 0.02 2.03 -1.45", "S -1.73 4.97 -1.43", "Ti 3.42 -1.98 0.05", "S 3.41 -3.94 -1.36", "S 5.12 -0.98 -1.36", "S 3.57 2.06 -1.46", "S 1.73 4.95 -1.40", "S -3.37 0.07 1.28", "S -5.16 -0.99 -1.43", "Ti -3.44 -1.94 -0.07", "S -1.73 -2.98 1.42", "S -3.42 -3.97 -1.40"]}, "run_times": ["relaxation with r²SCAN+rVV10 in our DFT code (3 atoms): 6 s on 8 vCPUs (AMD EPYC).", "starting structures, relaxed by the learned potential PET-MAD-S 1.6 (47 atoms): 35 s on 4 vCPUs (AMD EPYC).", "r²SCAN+rVV10 relaxations in our DFT code, with searches for lower electronic states, 21 runs (47 to 48 atoms): 144 to 885 s each on 16 vCPUs (AMD EPYC, Intel Xeon).", "a search for resting places and paths, by the learned potential PET-MAD-S 1.6 (48 atoms): 350 s on 8 vCPUs (Intel Xeon).", "r²SCAN+rVV10 climbing elastic band in our DFT code, with a search for lower electronic states at its top, 2 runs (48 atoms): 1,675 to 2,836 s each on 16 vCPUs (AMD EPYC).", "single points in our DFT code, with searches for lower electronic states, by r²SCAN+rVV10, rev-vdW-DF2, RPBE, 5 runs (1 to 48 atoms): 229 to 2,649 s each on 16 vCPUs (AMD EPYC, Intel Xeon).", "HSE06+rVV10 single point in our DFT code, started from r²SCAN+rVV10's, with searches for lower electronic states, 3 runs (48 atoms): 2,177 to 12,936 s each on 16 vCPUs (Intel Xeon, Intel Xeon 6975P-C, Intel Xeon Platinum 8488C).", "single points in our DFT code, with searches for lower electronic states, by r²SCAN+rVV10 (47 atoms): 435 s on 16 vCPUs (Intel Xeon).", "HSE06+rVV10 single point in our DFT code, started from r²SCAN+rVV10's, with searches for lower electronic states, 2 runs (1 to 47 atoms): 45 to 46 s each on one H200.", "r²SCAN+rVV10 relaxation of the solid metal in our DFT code (1 atoms): 10 s on 8 vCPUs (AMD EPYC)."]}